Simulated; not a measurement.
{"formula": "FrLiMgPo2", "space_group": "I-4m2", "property": "effective masses", "method": {"name": "r²SCAN+rVV10 without spin–orbit coupling or phonons, as the bare bands' conductivity masses, averaged over each edge's carriers at 300 K", "program": "The DFT code and BoltzTraP2 26.3.1", "known_error": "Without spin–orbit coupling, masses in compounds of Tl, Pb, Bi, Po or At can be far off, and in our tests on two lead chalcogenides were about four times the measured ones or more."}, "notes": ["A carrier's mass is the harmonic mean over directions.", "The distance to the next band is the least at one k-point, among the states within 0.1 eV of the edge.", "Spin–orbit coupling on its heavy atoms can change the masses markedly.", "Coordinates of k are in the reciprocal axes of the conventional cell.", "The remaining notes are on the crystal's structure and ground state.", "Nearly all the compounds of Fr and Po from which the hull is built are copies of like elements' compounds, so a missing competing phase is likelier than usual.", "Without spin–orbit coupling, the gap in r²SCAN+rVV10 of a compound of Pb, Bi or Po can be far wider than the real one, as it is in PbTe and Bi₂Te₃.", "With spin–orbit coupling a gap in r²SCAN+rVV10 is usually too narrow, so it needn't be nearer the real one than the gap without."], "structure": {"cell": {"a": 4.742, "c": 16.035}, "sites": [["Fr", "2a", 0, 0, 0], ["Li", "2c", 0, 0.5, 0.25], ["Mg", "2d", 0, 0.5, 0.75], ["Po", "4e", 0, 0, 0.3545]], "relaxed_in": "r²SCAN+rVV10", "starting_structure": "a guess, made by putting other elements into another crystal's structure, with its cell estimated from like compounds, by learned potentials and a fit to DFT's volumes"}, "values": {"electron_mass_mₑ": 0.15, "electron_density_of_states_mass_mₑ": 0.15, "effective_density_of_conduction_states_at_300_K_per_cm3": 1.4e+18, "conduction_bottom_at": "Γ", "distance_to_the_next_conduction_band_eV": 1.13, "hole_mass_mₑ": 1.5, "hole_masses_by_direction_mₑ": {"in the ab plane": 1.8, "along c": 1.2}, "hole_density_of_states_mass_mₑ": 4.5, "effective_density_of_valence_states_at_300_K_per_cm3": 2.4e+20, "valence_top_at": "near k = (0.07, 0.07, 0)", "distance_to_the_next_valence_band_eV": 0.0}, "ground_state": {"method": "r²SCAN+rVV10", "program": "dft", "energy_above_hull_meV_per_atom": 0, "magnetic_order": "none"}, "notes_on_the_results": {"notes": ["The valence band comes within 0.02 eV of its top at Γ too."]}, "run_times": {"this_property": ["r²SCAN+rVV10 single point with band energies, 4 runs (5 atoms, 75 k-points): from 16 s (bands at 1 k-point) to 53 s (bands at 152 k-points) on 4 vCPUs (Intel Xeon), summing to 2.2 min.", "r²SCAN+rVV10 single point with band energies, 3 runs (5 atoms, 75 k-points): from 14 s to 24 s (both of those: bands at 320 k-points) on 16 vCPUs, summing to 61 s.", "BoltzTraP2, band interpolation and Boltzmann transport (5 atoms, 4 bands, 570 irreducible k-points): 15 s on 4 vCPUs (AMD EPYC).", "Together these used 26 vCPU-minutes."]}}